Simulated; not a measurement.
{"formula": "Pd7As2Te", "space_group": "I4/mmm", "property": "orbital make-up of the electronic states", "method": {"name": "r²SCAN, with Löwdin's projections of the states", "program": "our DFT code", "known_error": "In our tests on 61 crystals, our DFT code and VASP agreed within 0.05 eV on a centre and 1 point on a share nine times in ten, but another choice of orbitals often changes a share by 10 to 60% of itself, and typically moves a centre by 0.1 eV, or by 0.3 for an early metal's d and 0.7 for a metal's p."}, "notes": ["Our DFT code projects the states on free atoms' orbitals, made orthogonal by Löwdin's method, and our own script averages over energy, so counts and shares are approximate.", "A shell's centre is the mean energy of the middle 80% of its filled states, over all its element's atoms, and its marks are the means around their 10% and 90% points. Its count includes its share of the bonds, so a formally empty shell has one too.", "Energies are from the Fermi level, and states are counted down to −12 eV, or −17 for As 4s, As 4p, Te 5s and Te 5p. A shell may have gaps between its marks, so its centre is a mean and needn't be a level. Weight in a distant band can pull a mark far out, and the centre too.", "Densities of states are of both spins, and are converged to about 5%, except beside narrow peaks and in dips. Those at the Fermi level are averaged over about 0.1 eV, so beside a steep edge they take in its tail.", "The rest of the states lies in shells that aren't named, such as most elements' outer s, or in no orbital, as between the atoms. Most metals' empty p shells aren't projected on, so their neighbours' counts and shares take in part of that weight.", "These states are calculated without spin–orbit coupling, which would split Te 5p."], "values": {"filled_shells": {"Pd 4d": {"electrons_per_atom": 9.2, "centre_eV": -3.15, "lower_mark_eV": -5.3, "upper_mark_eV": -1.5}, "As 4s": {"electrons_per_atom": 1.6, "centre_eV": -12.42, "lower_mark_eV": -13.1, "upper_mark_eV": -5.4}, "As 4p": {"electrons_per_atom": 3.5, "centre_eV": -5.08, "lower_mark_eV": -6.6, "upper_mark_eV": -1.1}, "Te 5s": {"electrons_per_atom": 1.8, "centre_eV": -12.1, "lower_mark_eV": -13.2, "upper_mark_eV": -3.3}, "Te 5p": {"electrons_per_atom": 4.0, "centre_eV": -4.82, "lower_mark_eV": -6.7, "upper_mark_eV": -0.8}}, "states_at_the_fermi_level_per_eV_per_atom": 0.47, "mean_states_per_eV_per_atom_in_ranges_from_the_fermi_level": {"−1.5 to 0 eV": 0.57, "−0.3 to 0 eV": 0.51, "0 to 0.3 eV": 0.51, "0 to 1.5 eV": 0.43}, "shares_at_the_fermi_level_percent": {"Pd 4d": 54, "As 4p": 20, "Te 5p": 12, "As 4s": 2, "Te 5s": 1, "the rest": 11}, "states_at_the_fermi_level_per_eV_per_atom_of_its_element": {"Pd 4d": 0.36, "As 4s": 0.057, "As 4p": 0.48, "Te 5s": 0.056, "Te 5p": 0.55}}, "structure": {"cell": {"a": 4.12, "c": 19.812}, "sites": [["Pd", "2a", 0, 0, 0], ["Pd", "4d", 0, 0.5, 0.25], ["Pd", "8g", 0, 0.5, 0.104], ["As", "4e", 0, 0, 0.1731], ["Te", "2b", 0, 0, 0.5]], "relaxed_in": "r²SCAN", "starting_structure": "a calculated one from the Alexandria database"}, "ground_state": {"method": "r²SCAN", "program": "our DFT code", "energy_above_hull_meV_per_atom": 55, "magnetic_order": "none"}, "notes_on_the_results": {"notes": ["Within 1.5 eV of the Fermi level the density of states, per eV and atom and averaged over about 0.1 eV, is highest (1.00) at the lower end of that range. Within 1.5 eV of the Fermi level it is lowest (0.27) at the upper end of that range."]}, "run_times": {"this_property": ["Our DFT code, r²SCAN single point with density of states (10 atoms, 9×9×9 k-mesh, 16×16×16 k-mesh for the density of states): 31 s on 16 vCPUs (AMD EPYC)."]}}